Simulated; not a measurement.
{"formula": "Zr3PdPt2ZnAl2", "space_group": "Amm2", "property": "relaxed structure and formation energy", "method": {"name": "r²SCAN", "program": "dft", "known_error": "On alloys and other crystals with few anions or none in our tests, it missed measured formation enthalpies by 0.05 eV per atom and volumes by 1.5% on average. Its competing phases and elements may have used one too. Put on one zero, their energies agreed within 0.13 meV per atom in nine of ten, but about one magnetic run in fifty ended in another state."}, "notes": ["A learned potential took the relaxation's first steps, and DFT finished it. No distortion of lower symmetry was looked for, except any that an order of spins or orbitals brings, so the crystal may be unstable against one.", "The values with spin–orbit coupling rest on a further run, with no atom moved. All the others leave it out.", "The hull is built from a list of measured and predicted phases of these elements, in the same method. Most of those were relaxed by a learned potential and then loosely by DFT, which in a few left the potential's cell as it was.", "In our tests the cohesive energies of 22 transition metals missed by 0.4 eV per atom on average, and a compound carries its elements' errors in proportion.", "The states at the Fermi level are averaged over about 0.1 eV.", "A label such as Zr1 counts that element's sites, in the structure's order.", "Our list of phases has no other structure of this formula, so none was compared."], "structure": {"cell": {"a": 3.534, "b": 12.37, "c": 7.234}, "sites": [["Zr", "2a", 0, 0, 0], ["Zr", "4d", 0, 0.1988, 0.3834], ["Pd", "2a", 0, 0, 0.5923], ["Pt", "4e", 0.5, 0.1701, 0.0841], ["Zn", "2b", 0.5, 0, 0.3236], ["Al", "4e", 0.5, 0.1275, 0.7192]], "relaxed_in": "r²SCAN", "before_relaxation": {"source": "a calculated one from the Open Quantum Materials Database", "space_group": "Amm2", "cell": {"a": 3.527, "b": 12.507, "c": 7.293}, "sites": [["Zr", "2a", 0, 0, 0], ["Zr", "4d", 0, 0.1976, 0.3866], ["Pd", "2a", 0, 0, 0.5959], ["Pt", "4e", 0.5, 0.1701, 0.0864], ["Zn", "2b", 0.5, 0, 0.3255], ["Al", "4e", 0.5, 0.1289, 0.7234]]}}, "values": {"formation_energy_eV_per_atom": -0.97, "energy_above_hull_meV_per_atom": 0, "cohesive_energy_eV_per_atom": 5.55, "band_gap_eV": 0.0, "states_at_fermi_level_per_eV_per_atom": 0.51, "unenhanced_sommerfeld_coefficient_mJ_per_K2_per_mol_of_atoms": 1.2, "density_g_per_cm3": 9.34, "volume_Å3_per_atom": 17.57, "magnetic_order": "none", "formation_energy_with_spin_orbit_eV_per_atom": -0.973, "band_gap_with_spin_orbit_eV": 0.0, "states_at_fermi_level_with_spin_orbit_per_eV_per_atom": 0.5, "dimensions_of_bonding": 3, "is_polar": true, "nearest_neighbours_Å": {"Pd–Al": 2.54, "Pd–Zn": 2.63, "Pt–Al": 2.69, "Zr–Pt": 2.8}, "neighbours": {"Zr1": "4 Pt at 2.81 Å, 2 Zn at 2.93 Å, 1 Pd at 2.95 Å, 4 Al at 3.12 Å and 4 Zr (2 at 3.53 and 2 at 3.71 Å)", "Zr2": "4 Pt (2 at 2.80 and 2 at 2.82 Å), 1 Pd at 2.89 Å, 4 Al (2 at 3.03 and 2 at 3.13 Å), 2 Zn at 3.06 Å and 3 Zr (2 at 3.53 and 1 at 3.71 Å)", "Pd": "4 Al at 2.54 Å, 2 Zn at 2.63 Å and 3 Zr (2 at 2.89 and 1 at 2.95 Å)", "Pt": "2 Al at 2.69 Å, 1 Zn at 2.73 Å and 6 Zr (2 at 2.80, 2 at 2.81 and 2 at 2.82 Å)", "Zn": "2 Pd at 2.63 Å, 2 Pt at 2.73 Å and 6 Zr (2 at 2.93 and 4 at 3.06 Å)", "Al": "2 Pd at 2.54 Å, 2 Pt at 2.69 Å and 6 Zr (2 at 3.03, 2 at 3.12 and 2 at 3.13 Å)"}, "shortest_distances_of_other_pairs_Å": {"Al–Al": 3.15, "Zn–Al": 3.27, "Pd–Pd": 3.53, "Pt–Pt": 3.53, "Zn–Zn": 3.53}, "lowest_mixture_of_other_formulas": [{"formula": "Zr3PdPt2Al3", "space_group": "P-62m", "share_of_atoms": 0.667, "formation_energy_eV_per_atom": -1.028, "structure_is_from": "OQMD"}, {"formula": "Zr3PdPt2Zn3", "space_group": "P-62m", "share_of_atoms": 0.333, "formation_energy_eV_per_atom": -0.824, "structure_is_from": "OQMD"}], "energy_above_that_mixture_meV_per_atom": -10}, "notes_on_the_results": {"notes": ["The formation energy is relative to ω-Zr (lower in r²SCAN than its usual form), fcc Pd (ferromagnetic in r²SCAN, unlike the real metal; the moments lower that metal by about 10 meV per Pd atom), fcc Pt, hcp Zn and fcc Al.", "No lower state came from starting with parallel or opposed spins."]}, "run_times": {"relaxation_and_ground_state": ["The learned potential PET-MAD, first guess at the structure, which DFT may not use (9 atoms): 15 s on 4 vCPUs (AMD EPYC).", "r²SCAN single point, 9 runs (9 atoms): from 14 s (64 k-points, spin-polarised) to 34 s (224 k-points, spin-polarised, light settings) on 4 vCPUs (AMD EPYC), summing to 3.5 min.", "r²SCAN single point, 5 runs (spin-polarised, light settings): from 13 s (9 atoms, 224 k-points) to 22 s (18 atoms, 112 k-points) on 16 vCPUs (AMD EPYC), summing to 91 s.", "r²SCAN relaxation (9 atoms, 240 k-points, 6 steps): 14 s on 16 vCPUs (AMD EPYC).", "r²SCAN single point with band energies (9 atoms, 288 k-points, bands at 228 k-points): 18 s on 16 vCPUs (AMD EPYC).", "r²SCAN single point with density of states (9 atoms, 128 k-points, 1,024-point k-mesh for the density of states): 11 s on 16 vCPUs (AMD EPYC).", "r²SCAN+SOC single point with density of states (9 atoms, 128 k-points, 1,024-point k-mesh for the density of states): 41 s on 16 vCPUs (AMD EPYC).", "Together these used 62 vCPU-minutes."]}}